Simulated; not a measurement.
{"formula": "Cu3Al", "space_group": "Pmmn", "property": "dilute substitutional solute", "of": {"solute": "Ti"}, "method": {"name": "r²SCAN supercell, relaxed in a fixed cell and corrected for its strain", "program": "dft", "known_error": "In pure non-magnetic metals, plain r²SCAN missed 22 measured heats of solution by 0.13 eV on average and up to 0.5, 32 changes of volume by 0.6 Å³ and up to 3.8, with transition metals' the worst, and 18 bindings with a vacancy by 0.07 eV and up to 0.2, and all three heats at saturation were 0.3 to 0.7 eV too high; no compound was checked."}, "notes": ["One atom of Ti took the place of one of Al or Cu in a supercell of 64 atoms that repeats every 9.8 Å, and the atoms were relaxed in the fixed cell. Each of three unlike sites was calculated.", "An element's sites are numbered in the order in which the structure lists them."], "values": {"replaces": "Al", "heat_of_solution_from_its_element_eV": -0.06, "chemical_potential_of_the_replaced_atom_for_that_heat_from_its_element_eV": -0.69, "heat_of_solution_at_saturation_eV": 0.53, "change_of_volume_Å3_per_solute_atom": 2.3}, "structure": {"origin_choice": 2, "cell": {"a": 4.189, "b": 5.119, "c": 4.492}, "sites": [["Cu", "2a", 0.25, 0.25, 0.1661], ["Cu", "4e", 0.25, 0.0009, 0.6627], ["Al", "2b", 0.25, 0.75, 0.1632]], "relaxed_in": "r²SCAN", "starting_structure": "a calculated one from the Materials Project"}, "ground_state": {"method": "r²SCAN", "program": "dft", "energy_above_hull_meV_per_atom": 0, "magnetic_order": "none"}, "notes_on_the_results": {"notes": ["Its heat of solution on Al is −0.06 eV, counted from ω-Ti (space group P6/mmm, lower in r²SCAN than its usual form), so dissolving it gives off heat. That is for the growth of the host that favours the solute most, with a chemical potential, counted from the element at 0 K, of −0.69 eV for Al, in equilibrium with solid Cu₁₀Al₃ (structure by analogy). The heat would be 0.28 eV on Cu2 and 0.37 eV on Cu1, in the growth that favours each. So those differences needn't be site preferences. The Ti prefers the site of Al to that of Cu2 by 0.38 eV where the host is grown poorest in Al, and the site of Al to that of Cu2 by 0.25 eV where it is poorest in Cu. At saturation the heat on Al is 0.53 eV, with chemical potentials, counted from the elements at 0 K, of −0.59 eV for Ti and −0.69 eV for Al, in equilibrium with solid Cu₁₀Al₃ (structure by analogy) and solid Cu₂TiAl from the Materials Project. That heat depends on how stable solid Cu₁₀Al₃ really is, for which only a predicted structure was used. The higher the heat at saturation, the less dissolves.", "With the Ti on Al, relaxing moves the nearest atoms: 12 Cu by 0.03 Å outwards on average. The Ti ends 0.03 Å off the site, and as nearest neighbours has 12 Cu at 2.58 to 2.62 Å. By the cell's stress and the host's bulk modulus, each atom of Ti would swell the crystal by 2.3 Å³, or 19% of a mean atom's volume. The Ti has next to no moment.", "On Cu2 the Ti would change the volume by +6.9 Å³, and has 8 Cu at 2.57 to 2.62 Å and 4 Al at 2.69 Å. On Cu1 it would change the volume by +7.2 Å³, and has 8 Cu at 2.54 to 2.68 Å and 4 Al at 2.66 to 2.73 Å.", "No site between the atoms was calculated. Each cell was relaxed again after the Ti had been pushed 0.3 Å off its place, so that no symmetry could hold it. That gained no more than 0.02 eV. A lower form may still have been missed. Zero-point motion and the entropy of vibrations are left out."]}, "run_times": {"this_property": ["Choice of a supercell: 3 s on 16 vCPUs (AMD EPYC).", "r²SCAN single point (8 atoms, 1,728 k-points): 33 s on 4 vCPUs (Intel Xeon 6975P-C).", "r²SCAN single point, 8 runs: from 13 s (8 atoms, 1,728 k-points) to 5.1 min (64 atoms, 6×6×6 k-mesh) on 16 vCPUs (AMD EPYC), summing to 21 min.", "r²SCAN relaxation in a fixed cell, 9 runs (64 atoms, 3×3×3 k-mesh): from 59 s (4 steps) to 2.5 min (5 steps) on 16 vCPUs (AMD EPYC), summing to 16 min.", "Together these used 9.9 vCPU-hours.", "Its runs, timed or not, include those on the perfect crystal, but not any shared ones behind its elements' energies and its competing phases."]}}